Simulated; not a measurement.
{"formula": "Sr2BiAuO6", "space_group": "C2/m", "property": "band gap", "method": {"name": "HSE06, without phonons or spin–orbit coupling, but for the values that name the coupling", "program": "dft", "known_error": "In our one test on a compound with trivalent Cu, Ag or Au, the mixed-valent AgO, HSE06's gap was a few tenths of an eV narrower than the measured one, though it often overstates other metals' gaps between d levels."}, "notes": ["If this gap lies between the filled and the empty d levels of Au, excitations within that shell can absorb light far below it.", "HSE06's band edges were sought on its k-mesh, at points where the ground state's bands lie at or near their edges, and where its own levels pointed to a narrower gap. So a place that symmetry doesn't fix is usually taken from those bands, and is only rough.", "The change that spin–orbit coupling makes to the gap is from HSE06 made self-consistent with it.", "Coordinates of k are in the reciprocal axes of the conventional cell."], "structure": {"cell": {"a": 11.363, "b": 5.587, "c": 5.153, "beta": 112.33}, "sites": [["Sr", "4i", 0.2609, 0, 0.7898], ["Bi", "2a", 0, 0, 0], ["Au", "2d", 0, 0.5, 0.5], ["O", "4i", 0.1846, 0, 0.2775], ["O", "8j", 0.0786, 0.2607, 0.8018]], "relaxed_in": "r²SCAN", "starting_structure": "a calculated one from the Alexandria database"}, "values": {"band_gap_eV": 2.95, "gap_type": "indirect", "valence_top_at": "zone-boundary point k = (0.5, 0.5, −0.5)", "conduction_bottom_at": "Γ", "least_direct_gap_eV": 3.08, "least_direct_gap_at": "near k = (0, 0.46, 0.5)", "band_gap_with_spin_orbit_eV": 2.9, "least_direct_gap_with_spin_orbit_eV": 3.07}, "ground_state": {"method": "r²SCAN", "program": "dft", "energy_above_hull_meV_per_atom": 38, "band_gap_eV": 1.88, "band_gap_with_spin_orbit_eV": 1.86, "magnetic_order": "none"}, "notes_on_the_results": {"notes": ["In hindsight, the test on AgO probably shows no error of HSE06's."]}, "run_times": {"this_property": ["HSE06 single point with band energies, 2 runs (10 atoms): 14 s (30 k-points, bands at 2 k-points) and 22 s (60 k-points, bands at 7 k-points) on 16 vCPUs (AMD EPYC).", "HSE06+SOC single point with band energies (10 atoms, 30 k-points, bands at 2 k-points): 72 s on 16 vCPUs (AMD EPYC).", "Together these used 29 vCPU-minutes."]}}